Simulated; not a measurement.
{"material": "amorphous SiO₂/largely crystalline HfO₂ with an oxide layer of 50% La and 50% Sc", "family": "dipole layers between amorphous silica and largely crystalline hafnia", "design": {"dopant": "La", "codopant": "Sc", "share": 50}, "added_cations_1e14_per_cm2": {"La": 3.63, "Sc": 3.63}, "method": "Learned potentials made this structure. NEP89 quenched the two films, and PET-MAD relaxed them, and then, with every mass set to 25 u, melted the middle of the stack at 5000 K, held it at 3200 K for 4.5 ps, cooled it to 1400 K in 9 ps and then to 100 K, and relaxed it. r²SCAN at 500 eV (PAW, Γ point, dipole correction) then relaxed it for up to 12 steps, towards 0.12 eV/Å. Atoms tagged 0 stayed where the potentials put them, and those tagged 2 moved as one body. The undoped stacks' and crystalline oxides' values were calculated beforehand in the DFT code, with the same PAW files. A threshold shift is the vacuum step of a blank, which is the same stack with a layer of HfO₂, less this stack's.", "check_against_measurements": "This method missed its check: for six elements, differences between mean shifts were 0.32 V off, where 0.25 was allowed and predicting no change gives 0.44. That supports a large change's direction, and not its size. The other quantities are unchecked. Measured with Sc alone, in other stacks: −0.05 V for a whole film of its oxide, with fixed charge taken out (Adachi et al., ECS Transactions 11(4), 157, 2007).", "limits": "There is no silicon channel, gate metal or fixed charge, and the layer was put at the interface by hand. The potentials have no explicit long-range electrostatics. PET-MAD's energies favour large dipoles more than r²SCAN's do, so it probably exaggerates differences between layers. The slab's free faces can set its gap. The melt's height is fixed by an assumed volume for each oxide, which the added thickness mostly repeats.", "note": "This is one small glass. Its step scatters from glass to glass by 0.6 to 1.2 V, depending on the layer, so only the mean of many is a prediction. A state's shares are as the DFT code divides it among the atoms, and another division would give other shares.", "zero_of_the_shifts": "The blank only adds HfO₂ to HfO₂, which should shift nothing, yet its vacuum step lies 0.26 ± 0.05 V from that of the stack with no layer, for an unknown cause. So the zero of these shifts is unsure by about that much, and those from the blank were mostly more negative than the measured ones.", "threshold_shift_of_all_cells_V": {"mean": -0.437, "standard_error": 0.065, "cells": 128, "mean_from_the_stack_with_no_layer": -0.172}, "r2SCAN": {"vacuum_step_hafnia_less_silica_eV": -0.863, "slab_gap_eV": 4.215, "highest_filled_state_shares": {"O": 0.94, "Si": 0.0, "Hf": 0.04, "Sc": 0.01, "La": 0.0}, "lowest_empty_state_shares": {"O": 0.27, "Si": 0.01, "Hf": 0.12, "Sc": 0.48, "La": 0.11}, "threshold_shift_V": -0.959, "largest_force_left_eV_per_angstrom": 0.138, "dopants": {"La": {"effective_coordination_number": 5.78, "oxygen_bond_angstrom": 2.46, "share_of_its_oxygens_on_Si": 0.29, "share_of_its_oxygens_on_Hf": 0.81}, "Sc": {"effective_coordination_number": 4.78, "oxygen_bond_angstrom": 2.05, "share_of_its_oxygens_on_Si": 0.38, "share_of_its_oxygens_on_Hf": 0.69}}, "Si_O_Si_bridges": 43, "oxygens_on_one_Si": 11, "O_O_bonds": 0}, "structure_from_the_learned_potentials": {"cell_angstrom": [10.5, 10.5, 29.0], "elements": "O O Si O O O O O O Si Si Si Si O O Si O Si O O O Si Si O O Si O O Si O O O O Si O Si Si O O Si O O O O O O O O Si O O O Si O O O O Si Si Si Si O Si Si O O O O O Si O O Hf O O Hf O Hf Hf O O O Hf Hf O O Hf O Hf O Hf O O O Hf O Hf O O O O O Hf O O O O O O O O O O O O O O O O Hf O O Hf Hf O O O Hf O O Hf Hf O O O Hf O O Hf Hf O Hf Hf Hf O Sc O O O O La La Sc O La La O O O O O Sc Sc O", "tags": "11001001010010001110111011101010100111100110100101100101011000010011101021212121212121112222221211111221222211121111211111121122221122221221212211111111111111111111", "positions_angstrom": [[1.193, 2.848, 14.78], [4.249, 8.503, 9.88], [0.344, 5.976, 6.18], [9.718, 9.804, 5.369], [5.358, 4.985, 10.576], [4.152, 6.838, 7.867], [7.251, 0.693, 5.253], [9.531, 5.299, 13.525], [0.529, 8.757, 7.487], [7.125, 0.008, 11.272], [0.458, 9.596, 8.859], [3.5, 6.407, 6.44], [4.83, 7.212, 14.315], [6.832, 5.11, 6.73], [0.654, 3.058, 7.912], [5.507, 4.121, 6.599], [6.881, 10.463, 9.706], [9.378, 8.485, 11.284], [7.448, 5.249, 9.044], [6.113, 8.684, 7.873], [1.615, 2.367, 10.392], [6.154, 4.207, 9.38], [8.716, 5.543, 12.148], [4.323, 5.068, 5.983], [10.307, 9.109, 12.454], [2.893, 8.747, 10.815], [4.733, 6.161, 13.055], [5.189, 3.599, 8.107], [0.535, 2.098, 9.21], [5.562, 2.706, 5.727], [0.862, 3.865, 12.455], [8.28, 10.356, 7.456], [8.133, 1.308, 11.668], [6.818, 10.139, 8.14], [4.544, 0.043, 5.337], [1.694, 2.516, 12.038], [5.742, 5.217, 12.171], [5.832, 0.222, 12.172], [9.711, 9.054, 9.788], [5.759, 1.071, 5.89], [3.595, 9.379, 7.487], [5.048, 8.697, 13.681], [6.898, 2.869, 9.974], [9.48, 6.137, 7.11], [5.893, 3.769, 12.822], [8.721, 3.647, 7.46], [3.735, 7.748, 5.478], [1.765, 9.325, 9.8], [0.486, 8.895, 5.853], [9.544, 2.231, 9.816], [9.406, 6.855, 11.404], [1.92, 6.02, 6.658], [4.563, 8.34, 8.291], [8.733, 4.106, 11.381], [1.916, 9.595, 5.408], [7.176, 5.991, 12.305], [0.292, 7.362, 5.284], [4.578, 10.078, 12.99], [8.319, 2.71, 10.72], [8.717, 0.44, 5.985], [3.476, 9.358, 5.859], [0.119, 4.393, 5.701], [10.071, 3.192, 6.696], [0.11, 3.957, 13.943], [9.642, 1.796, 5.983], [0.574, 0.648, 8.483], [2.33, 7.539, 11.689], [3.365, 9.883, 11.936], [9.195, 3.239, 16.958], [8.234, 5.179, 7.597], [7.929, 9.171, 11.691], [5.866, 0.78, 7.486], [6.615, 5.84, 22.22], [10.36, 8.11, 19.911], [4.866, 6.953, 21.929], [8.725, 9.167, 19.655], [6.614, 4.467, 23.692], [3.544, 7.486, 17.355], [1.368, 3.176, 23.32], [6.552, 2.64, 15.361], [3.117, 4.467, 23.691], [1.029, 2.54, 18.902], [8.367, 8.426, 23.316], [2.901, 1.486, 18.442], [1.369, 9.681, 21.734], [9.864, 0.334, 19.907], [8.174, 4.619, 19.432], [4.17, 4.122, 15.263], [3.115, 5.84, 22.218], [3.116, 9.717, 23.692], [10.116, 0.593, 22.216], [10.116, 4.469, 23.693], [3.116, 2.026, 23.747], [6.616, 7.276, 23.745], [9.829, 1.688, 18.269], [1.368, 4.431, 21.737], [2.361, 3.932, 15.991], [10.153, 5.187, 19.77], [3.427, 8.26, 19.373], [3.448, 3.263, 19.283], [4.601, 5.856, 17.82], [8.364, 4.431, 21.738], [8.367, 3.176, 23.32], [6.582, 0.437, 20.169], [10.116, 2.028, 23.744], [3.115, 7.276, 23.743], [4.866, 1.705, 21.93], [10.116, 7.279, 23.744], [4.235, 0.622, 14.181], [9.177, 8.979, 17.648], [4.86, 8.905, 17.318], [8.365, 9.681, 21.732], [8.092, 5.728, 17.749], [10.191, 7.847, 15.462], [6.198, 3.726, 18.496], [3.05, 0.242, 20.116], [8.366, 6.956, 21.929], [3.022, 5.674, 20.131], [6.583, 5.657, 20.166], [4.801, 4.814, 19.55], [9.392, 2.754, 14.008], [1.535, 7.961, 17.564], [8.418, 1.931, 15.595], [6.616, 0.59, 22.22], [4.828, 0.825, 18.303], [0.907, 5.142, 14.993], [10.116, 9.719, 23.686], [1.367, 8.426, 23.316], [4.866, 9.678, 21.735], [1.368, 1.708, 21.929], [1.609, 9.108, 19.633], [1.546, 4.378, 19.581], [4.867, 4.429, 21.735], [6.617, 2.026, 23.746], [6.617, 9.717, 23.691], [4.867, 8.424, 23.319], [1.749, 4.986, 17.636], [8.366, 1.707, 21.929], [3.116, 0.59, 22.221], [0.401, 9.468, 16.492], [1.366, 6.956, 21.928], [5.068, 9.623, 19.433], [10.115, 5.841, 22.221], [4.867, 3.175, 23.318], [8.413, 2.652, 19.406], [6.633, 1.759, 18.701], [3.439, 7.192, 15.226], [7.765, 0.843, 17.389], [6.831, 8.672, 19.004], [6.086, 6.98, 15.324], [1.226, 7.449, 13.674], [6.348, 4.823, 16.325], [9.598, 0.454, 13.106], [3.112, 2.483, 12.81], [10.231, 6.201, 17.043], [7.118, 9.065, 16.495], [1.521, 9.763, 14.846], [1.454, 10.442, 18.125], [10.205, 0.876, 16.434], [8.383, 0.114, 14.601], [2.796, 1.988, 16.485], [2.198, 1.088, 14.451], [4.906, 2.665, 14.032], [0.926, 1.208, 12.706]]}, "structure_after_r2SCAN": {"cell_angstrom": [10.5, 10.5, 29.0], "elements": "O O Si O O O O O O Si Si Si Si O O Si O Si O O O Si Si O O Si O O Si O O O O Si O Si Si O O Si O O O O O O O O Si O O O Si O O O O Si Si Si Si O Si Si O O O O O Si O O Hf O O Hf O Hf Hf O O O Hf Hf O O Hf O Hf O Hf O O O Hf O Hf O O O O O Hf O O O O O O O O O O O O O O O O Hf O O Hf Hf O O O Hf O O Hf Hf O O O Hf O O Hf Hf O Hf Hf Hf O Sc O O O O La La Sc O La La O O O O O Sc Sc O", "tags": "11001001010010001110111011101010100111100110100101100101011000010011101021212121212121112222221211111221222211121111211111121122221122221221212211111111111111111111", "positions_angstrom": [[1.09, 2.773, 14.595], [4.25, 8.499, 9.87], [0.344, 5.976, 6.18], [9.718, 9.804, 5.369], [5.349, 4.935, 10.512], [4.152, 6.838, 7.867], [7.251, 0.693, 5.253], [9.716, 5.512, 13.187], [0.529, 8.757, 7.487], [7.132, -0.001, 11.28], [0.458, 9.596, 8.859], [3.5, 6.407, 6.44], [4.756, 7.106, 14.136], [6.832, 5.11, 6.73], [0.654, 3.058, 7.912], [5.507, 4.121, 6.599], [6.866, 10.43, 9.712], [9.259, 8.351, 11.057], [7.454, 5.221, 9.042], [6.113, 8.684, 7.873], [1.66, 2.393, 10.292], [6.174, 4.159, 9.353], [8.667, 5.527, 11.95], [4.323, 5.068, 5.983], [10.332, 8.71, 12.202], [2.877, 8.66, 10.779], [4.651, 6.054, 12.904], [5.189, 3.599, 8.107], [0.526, 2.095, 9.187], [5.562, 2.706, 5.727], [0.847, 3.858, 12.354], [8.28, 10.356, 7.456], [8.126, 1.265, 11.667], [6.818, 10.139, 8.14], [4.544, 0.043, 5.337], [1.621, 2.489, 11.922], [5.716, 5.125, 12.097], [5.798, 0.185, 12.15], [9.623, 9.088, 9.662], [5.759, 1.071, 5.89], [3.595, 9.379, 7.487], [5.063, 8.598, 13.548], [6.908, 2.81, 9.916], [9.48, 6.137, 7.11], [5.853, 3.674, 12.734], [8.721, 3.647, 7.46], [3.735, 7.748, 5.478], [1.719, 9.259, 9.812], [0.486, 8.895, 5.853], [9.549, 2.2, 9.804], [9.134, 6.745, 10.937], [1.92, 6.02, 6.658], [4.563, 8.34, 8.291], [8.688, 4.024, 11.369], [1.916, 9.595, 5.408], [7.139, 5.907, 12.308], [0.292, 7.362, 5.284], [4.538, 9.988, 12.915], [8.304, 2.621, 10.709], [8.717, 0.44, 5.985], [3.476, 9.358, 5.859], [0.119, 4.393, 5.701], [10.071, 3.192, 6.696], [0.062, 4.014, 13.824], [9.642, 1.796, 5.983], [0.574, 0.648, 8.483], [2.385, 7.39, 11.59], [3.293, 9.804, 11.907], [8.927, 3.084, 17.09], [8.234, 5.179, 7.597], [7.938, 9.142, 11.672], [5.866, 0.78, 7.486], [6.518, 5.418, 21.935], [10.22, 7.725, 19.459], [4.77, 6.531, 21.644], [8.556, 8.807, 19.392], [6.517, 4.045, 23.407], [3.417, 7.233, 17.127], [1.271, 2.754, 23.035], [6.468, 2.448, 15.188], [3.02, 4.045, 23.406], [0.915, 2.25, 18.725], [8.27, 8.004, 23.031], [2.79, 1.211, 18.195], [1.272, 9.259, 21.449], [9.84, -0.081, 19.701], [8.1, 4.207, 19.039], [4.063, 3.952, 15.071], [3.018, 5.418, 21.933], [3.019, 9.295, 23.407], [10.02, 0.171, 21.931], [10.019, 4.047, 23.408], [3.02, 1.604, 23.462], [6.52, 6.854, 23.46], [9.695, 1.394, 18.192], [1.271, 4.009, 21.452], [2.289, 3.768, 15.85], [10.038, 4.847, 19.502], [3.255, 7.959, 19.099], [3.348, 2.988, 18.961], [4.496, 5.599, 17.558], [8.268, 4.009, 21.452], [8.27, 2.754, 23.035], [6.508, 0.021, 19.868], [10.02, 1.606, 23.459], [3.019, 6.854, 23.458], [4.77, 1.283, 21.645], [10.02, 6.857, 23.459], [4.138, 0.471, 14.13], [9.049, 8.902, 17.386], [4.729, 8.644, 17.074], [8.268, 9.259, 21.447], [7.989, 5.555, 17.483], [10.046, 7.728, 15.247], [6.096, 3.431, 18.174], [2.924, -0.084, 19.832], [8.269, 6.534, 21.644], [2.948, 5.347, 19.874], [6.531, 5.264, 19.873], [4.728, 4.522, 19.26], [9.19, 3.185, 14.177], [1.435, 7.849, 17.196], [8.37, 1.845, 15.456], [6.519, 0.168, 21.935], [4.695, 0.525, 18.064], [0.862, 5.075, 14.91], [10.019, 9.297, 23.401], [1.271, 8.004, 23.031], [4.769, 9.256, 21.45], [1.271, 1.286, 21.644], [1.441, 8.851, 19.33], [1.445, 4.091, 19.331], [4.77, 4.007, 21.45], [6.52, 1.604, 23.461], [6.52, 9.295, 23.406], [4.77, 8.002, 23.034], [1.655, 4.854, 17.456], [8.269, 1.285, 21.644], [3.019, 0.168, 21.936], [0.207, 9.364, 16.239], [1.269, 6.534, 21.643], [4.952, 9.294, 19.146], [10.018, 5.419, 21.936], [4.77, 2.753, 23.033], [8.217, 2.225, 19.309], [6.481, 1.464, 18.454], [3.342, 7.098, 14.987], [7.583, 0.619, 17.103], [6.714, 8.308, 18.692], [6.002, 6.837, 15.134], [1.152, 7.152, 13.489], [6.287, 4.659, 16.08], [9.856, -0.07, 13.12], [3.025, 2.321, 12.703], [10.123, 6.154, 16.979], [6.997, 8.934, 16.174], [0.979, 9.871, 14.408], [1.311, 10.235, 17.847], [10.089, 0.838, 16.303], [8.403, 0.029, 14.449], [2.661, 1.794, 16.254], [2.104, 1.042, 14.247], [4.87, 2.502, 13.892], [0.747, 1.215, 12.49]]}, "run_times": ["melt and quench of 2 cells with the learned potential PET-MAD, 64 runs (164 atoms): 2,180 to 5,998 s each on 4 vCPUs (AMD EPYC, Intel Xeon).", "r²SCAN relaxation, 128 runs (164 atoms): 141 to 934 s each on 16 vCPUs (AMD EPYC, Intel Xeon).", "HSE06 single point, 4 runs (164 atoms): 595 to 769 s each on 16 vCPUs (AMD EPYC, Intel Xeon)."]}